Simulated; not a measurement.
{"formula": "Ca3Ni2Si4", "space_group": "C2/m", "property": "electric field gradients and quadrupole couplings", "method": {"name": "r²SCAN", "program": "our DFT code", "known_error": "In our tests on 74 crystals, 83 quadrupole couplings of various elements lay typically 10% from the measured ones, and within 25% four times in five, though small ones can be far off."}, "notes": ["The gradients are for atoms at rest. Vzz is the tensor's principal value of largest size. A coupling is the size of eQVzz/h, for the isotope's tabulated quadrupole moment Q (Stone, IAEA, INDC(NDS)-0833, 2021). A site's number counts its element's sites in the structure's order.", "The gradient at Ni is less sure than the known error says. In our repeats of gradients over 0.3 × 10²¹ V/m² that passed our other checks, our DFT code's and VASP's sizes differed by over a quarter at 17 of 48 sites of Ni and 12 of 44 of Ir, against 4% of all others."], "caution": "Some of these results are doubtful; see the notes after them.", "values": {"sites": {"Ca1": {"Vzz_1e21_V_per_m2": 1.74, "asymmetry": 0.73, "Vzz_axis": "at 56° to its shortest bond (to Si)", "isotope": "43Ca", "quadrupole_coupling_size_MHz": 1.72, "highest_NQR_line_MHz": 0.348}, "Ca2": {"Vzz_1e21_V_per_m2": -1.47, "asymmetry": 0.09, "Vzz_axis": "at 52° to its shortest bond (to Si)", "isotope": "43Ca", "quadrupole_coupling_size_MHz": 1.45, "highest_NQR_line_MHz": 0.31}, "Ni": {"Vzz_1e21_V_per_m2": -2.94, "asymmetry": 0.45, "isotope": "61Ni", "quadrupole_coupling_size_MHz": 11.5, "highest_NQR_line_MHz": 5.95}, "Si1": {"Vzz_1e21_V_per_m2": -2.2, "asymmetry": 0.49}, "Si2": {"Vzz_1e21_V_per_m2": -2.46, "asymmetry": 0.22}}}, "structure": {"cell": {"a": 11.294, "b": 3.812, "c": 8.288, "beta": 96.18}, "sites": [["Ca", "2a", 0, 0, 0], ["Ca", "4i", 0.333, 0, 0.3371], ["Ni", "4i", 0.3902, 0, 0.7229], ["Si", "4i", 0.0557, 0, 0.3846], ["Si", "4i", 0.2831, 0, 0.9342]], "relaxed_in": "r²SCAN", "starting_structure": "a calculated one from the Alexandria database"}, "ground_state": {"method": "r²SCAN", "program": "our DFT code", "energy_above_hull_meV_per_atom": 43, "magnetic_order": "none"}, "notes_on_the_results": {"notes": ["At Ni, Si1 and Si2, a coarser mesh of k-points may change the gradient by up to a quarter, or by 0.04 × 10²¹ V/m² where it is small."]}, "run_times": {"this_property": ["Our DFT code, r²SCAN single point with electric field gradients, 2 runs (9 atoms): 16 s (1,152 k-points) and 39 s (2,400 k-points) on 16 vCPUs (AMD EPYC)."]}}